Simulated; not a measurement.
{"formula": "TiAu4", "space_group": "Immm", "property": "band gap", "method": {"name": "HSE06, without phonons or spin–orbit coupling", "program": "dft", "known_error": "In our tests HSE06 closed several narrow gaps, of up to 0.3 eV, and an optical one of 0.75 eV. A zero can also be false where the real crystal has a lower symmetry."}, "notes": ["The remaining notes are on the crystal's structure and ground state.", "r²SCAN can give a metal moments that are too large, or that the real one lacks, and can choose the wrong order."], "caution": "The crystal's structure or ground state is in some doubt; see the notes after the results.", "structure": {"cell": {"a": 3.178, "b": 3.785, "c": 14.343}, "sites": [["Ti", "2a", 0, 0, 0], ["Au", "4i", 0, 0, 0.1973], ["Au", "4i", 0, 0, 0.4033]], "relaxed_in": "r²SCAN", "starting_structure": "a calculated one from the Alexandria database"}, "values": {"band_gap_eV": 0.0, "sizes_of_the_largest_moments_within_atomic_spheres_μB": {"Ti": 0.73}}, "ground_state": {"method": "r²SCAN", "program": "dft", "energy_above_hull_meV_per_atom": 30, "band_gap_eV": 0.0, "band_gap_with_spin_orbit_eV": 0.0, "magnetic_order": "ferromagnetic", "kind_of_order_is_decided_in_this_method": false}, "notes_on_the_results": {"notes": ["Neither spin has a gap at the Fermi level in HSE06.", "The remaining notes are on the crystal's structure and ground state.", "The crystal lies 30 meV per atom above another structure of this formula, one from the Materials Project in space group I4/m.", "The magnetic order is undecided, since the lowest states are too close to rank with confidence."]}, "run_times": {"this_property": ["HSE06 single point with band energies (5 atoms, 243 k-points, bands at 13 k-points, spin-polarised): 51 s on 16 vCPUs (AMD EPYC).", "HSE06 single point (5 atoms, 243 k-points, spin-polarised): 17 s on 16 vCPUs (AMD EPYC).", "Together these used 18 vCPU-minutes."]}}